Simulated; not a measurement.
{"formula": "Ca3GeO", "space_group": "Pm-3m", "property": "lattice thermal conductivity", "of": {"temperature_K": 300}, "method": {"name": "harmonic phonons by finite displacements in r²SCAN", "program": "Our DFT code for the forces and phonopy 4.13 for the interpolation, with our own scripts for the force constants and sums", "known_error": "In our tests of r²SCAN, 11 of 136 crystals with a measured structure had an imaginary mode, and in 7 crystals whose lowest mode was at 20i to 73i cm⁻¹, VASP's lay within 9 cm⁻¹ of it."}, "notes": ["The remaining notes are on the crystal's structure and ground state.", "A measured crystal that otherwise matches it is reported with a distortion to a lower symmetry, which the calculated one lacks."], "caution": "Some of these results are doubtful; see the notes after them.", "values": {"conductivity_W_per_m_K": null}, "structure": {"cell": {"a": 4.704}, "sites": [["Ca", "3c", 0, 0.5, 0.5], ["Ge", "1a", 0, 0, 0], ["O", "1b", 0.5, 0.5, 0.5]], "relaxed_in": "r²SCAN", "starting_structure": "a calculated one from the Materials Project"}, "ground_state": {"method": "r²SCAN", "program": "our DFT code", "energy_above_hull_meV_per_atom": 0, "magnetic_order": "none"}, "notes_on_the_results": {"notes": ["No conductivity was calculated, since the Boltzmann equation needs every phonon to be real.", "There are imaginary modes at 2 of the 6 wavevectors that were calculated. The lowest calculated mode is 43i cm⁻¹ at R. It has 100% of its kinetic energy on Ca. Ca moves furthest. So the crystal would distort at 0 K, unless zero-point motion prevents it. Heat can make such a structure stable, which harmonic phonons can't show.", "The remaining notes are on the crystal's structure and ground state.", "In r²SCAN, a gap as narrow as this crystal's is often half the real one, or less."]}, "run_times": {"this_property": ["Our DFT code, r²SCAN single point, 2 runs (5 atoms): 8 s (864 k-points) and 13 s (2,048 k-points) on 4 vCPUs (Intel Xeon).", "Our DFT code, r²SCAN single point, 18 runs: from 15 s (5 atoms, 864 k-points) to 88 s (10 atoms, 1,024 k-points) on 16 vCPUs, summing to 15 min.", "phonopy, phonon spectrum and thermal properties from given force constants (5 atoms): 2 s on 4 vCPUs (AMD EPYC).", "phonopy, phonon density of states from given force constants (5 atoms): 2 s on 4 vCPUs (AMD EPYC).", "Together these used 4.0 vCPU-hours."]}}